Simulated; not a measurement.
{"formula": "Sb2S3", "space_group": "P-1", "property": "point defect", "of": {"defect": "N on S's site", "site": ["S", "2i", 0.0383, 0.27, 0.8752]}, "method": {"name": "r²SCAN+rVV10 supercell at one k-point, searched from several starting structures in PBEsol, corrected for its size, and set against HSE06's band edges", "program": "VASP 6.6.1, with our DFT code for the band edges and the permittivity, and pydefect 0.10.1 for the correction", "known_error": "Twenty-four acceptors' levels were 0.26 eV from measured ones on average, and mostly too deep; formation energies were 0.5 eV off for Schottky and Frenkel pairs, nearly all in halides, and a like calculation of neutral oxygen vacancies was 0.8 eV off."}, "notes": ["Only the nearest neighbours are listed, so longer bonds may be left out.", "The remaining notes are on the crystal's structure and ground state.", "The gap in r²SCAN+rVV10 is typically 20 to 30% too narrow, by our tests."], "caution": "Some of these results are doubtful; see the notes after them.", "structure": {"cell": {"a": 6.211, "b": 8.804, "c": 10.501, "alpha": 100.19, "beta": 97.85, "gamma": 89.09}, "sites": [["Sb", "2i", 0.0624, 0.1378, 0.1507], ["Sb", "2i", 0.1632, 0.8184, 0.3454], ["Sb", "2i", 0.42, 0.6965, 0.6632], ["Sb", "2i", 0.3882, 0.3664, 0.8343], ["S", "2i", 0.0593, 0.0904, 0.3766], ["S", "2i", 0.0383, 0.27, 0.8752], ["S", "2i", 0.2321, 0.394, 0.2366], ["S", "2i", 0.2777, 0.4308, 0.6141], ["S", "2i", 0.3106, 0.7678, 0.8841], ["S", "2i", 0.4879, 0.892, 0.2608]], "relaxed_in": "r²SCAN+rVV10", "starting_structure": "a guess, made by putting other elements into another crystal's structure, and relaxing or resizing it with learned potentials"}, "values": {"stable_charges": null, "transition_levels": null, "formation_energy_with_fermi_level_at_valence_band_top_eV": null, "formation_energy_with_fermi_level_in_mid_gap_eV": null}, "ground_state": {"method": "r²SCAN+rVV10", "program": "our DFT code", "energy_above_hull_meV_per_atom": 39, "magnetic_order": "none"}, "notes_on_the_results": {"notes": ["Charges from +3 to −1 were calculated, in a supercell of 60 atoms whose images lie 10.9 Å apart. There, at one mean-value k-point, away from Γ, VASP relaxed 17 defect structures with PBEsol, and then, with r²SCAN+rVV10, the best at each charge that the defect held. A relaxation stops, often at its first step in the second functional, once it is predicted to gain under 4 meV more in the first or 8 meV in the second, and that gain is counted. One that runs out of steps may have up to 50 meV left. The size correction (after Kumagai and Oba) uses a static permittivity of 8.0 to 12.2 by axis. Of three sites it is on the one that is lowest at a charge of −1, by 0.33 and 0.41 eV in PBEsol. Its other charges were started only there, and on another site its levels may differ. Of the six sites that S has, only three were calculated.", "The band edges are HSE06's, by our DFT code, 2.4 eV apart. Aligned by the mean electrostatic potential, HSE06's valence-band top lies 0.32 eV below r²SCAN+rVV10's, and its conduction-band bottom 0.18 eV above r²SCAN+rVV10's, whose gap is 1.94 eV with the supercell's settings. These values leave out spin–orbit coupling, which narrows the ground state's gap by 0.03 eV. Unless it is said below, a deep level stays put while those edges move, so its depth changes by that edge's shift.", "The defect's levels aren't settled, since at a charge of +3 and +2 the whole cell rearranged. Started from the same rearrangement, the perfect supercell gains nothing that matters in PBEsol, so the rearrangement is the defect's own, and reaches too far for this cell.", "The study goes on without counting those runs of the defect, so none of the numbers below is settled. That leaves no calculated state at a charge of +3 and +2, though one there may be stable. It may lie far lower, so any formation energy below may be far too high, and any charge beyond those that were calculated is a guess. As the Fermi level rises through the gap, the defect's charge goes from +1 to 0, then −1. (+1/0) lies 0.26 eV above the valence-band top and 2.18 eV below the conduction-band bottom. (0/−1) lies 0.51 eV above the valence-band top and 1.93 eV below the conduction-band bottom. A missing state could only deepen the acceptor level.", "At a charge of −1, it has 3 Sb at 2.07 to 2.21 Å, where S had 2 Sb at 2.47 Å, and lies 0.3 Å off the site, and one Sb atom has moved 1.0 Å towards the defect's site. At a charge of 0, with one unpaired electron and 60% of the atoms' spin on one S, one N and one Sb, it has 3 Sb at 2.09 to 2.16 Å, where S had 2 Sb at 2.47 Å, and lies 0.3 Å off the site, and one Sb atom has moved 1.0 Å towards the defect's site. At a charge of +1, it has 1 S at 1.75 Å and 1 Sb at 2.16 Å, where S had 2 Sb at 2.47 Å (of which 1 Sb is now 4.21 Å away), and lies 1.6 Å off the site.", "Formation energy, not settled: 2.53 eV with the Fermi level in mid-gap (2.98 eV at the valence-band top and 1.31 eV at the conduction-band bottom), under the conditions of growth that favour the defect most, with chemical potentials, counted from the elements at 0 K, of −1.03 eV for N and −0.44 eV for S, in equilibrium with N₂ gas at 1000 K and 1 bar and solid SbS (structure by analogy).", "At a charge of 0 the defect can capture an electron from the conduction-band bottom, which frees 1.93 eV. Its luminescence isn't settled, since its levels aren't, so these numbers are only for information. The atoms then move, by 5.4 amu^½ Å in mass-weighted distance, and give 0.31 eV to phonons, so the emission peaks at 1.62 eV. Of that relaxation, 0.08 eV is the correction for the cell's size, mostly for the ions' polarisation beyond it. The motion and its forces are only those within the cell. By the forces that set off that motion, the phonons' mean energy is 34 meV, and so the Huang–Rhys factor is 8.9. That makes the band 0.24 eV wide at half its height in the cold, and 0.32 eV at 300 K. The two states' parabolas cross 2.2 eV up, which is the classical barrier to capture without light. Any error in HSE06's gap passes into these energies.", "At a charge of +3, +2 and −1 at least one starting structure didn't settle, or rearranged the whole cell, and is left out.", "These further numbers aren't settled. States at a charge of +3 and +2 aren't counted, since the whole cell rearranged. If they are counted, then by r²SCAN+rVV10's own states, at +3, +2, +1, 0 and −1, (+3/+1) lies 0.03 eV above the valence-band top, and the uncounted state at a charge of +2 misses being stable by 0.01 eV.", "The remaining notes are on the crystal's structure and ground state.", "The crystal lies 39 meV per atom above another structure of this formula, one from the Materials Project in space group Pnma, whose strongest bonds, judged by their lengths, form chains."]}, "run_times": {"this_property": ["Our DFT code, r²SCAN single point (20 atoms, 24 k-points): 18 s on 4 vCPUs (AMD EPYC).", "Our DFT code, r²SCAN single point (20 atoms, 72 k-points): 14 s on 16 vCPUs (AMD EPYC).", "Our DFT code, r²SCAN single point with band energies, 3 runs (20 atoms, 24 k-points): from 9 s (bands at 15 k-points) to 14 s (bands at 45 k-points) on 16 vCPUs (AMD EPYC), summing to 36 s.", "Our DFT code, HSE06 single point with band energies (20 atoms, 24 k-points, bands at 4 k-points): 4.2 min on 32 vCPUs (AMD EPYC).", "Our DFT code, r²SCAN single point with band energies (20 atoms, 40 k-points, bands at 4 k-points): 11 s on 16 vCPUs (AMD EPYC).", "Our DFT code, r²SCAN DFPT Γ-point phonons, permittivity and Born charges with their ground state (20 atoms, 36 k-points, further k-points of its own for the field's response): 2.2 min on 16 vCPUs (AMD EPYC).", "pydefect, finite-size charge corrections, 27 runs: 2 to 3 s each on 4 vCPUs, summing to 67 s.", "Its runs, timed or not, include those on the perfect crystal, and any on an element, but not those behind its hull of competing phases."]}}